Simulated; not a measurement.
{"formula": "AgReBr6", "space_group": "R-3", "property": "band gap", "method": {"name": "HSE06, without phonons or spin–orbit coupling", "program": "dft", "known_error": "In our tests HSE06 and r²SCAN disagreed on which magnets are half-metals, as on Co₂MnSi and Co₂FeSi, and we have no test of one spin's gap against measurement."}, "notes": ["HSE06 exaggerates a metal's splitting of the spins, and can make a half-metal of one that really has no such gap, or no moments.", "The calculation keeps the crystal's symmetry, so it could miss a gap that needs orbitals or charges to order, or atoms to pair.", "Spin–orbit coupling, which is left out, can open a gap in a partly filled 4d or 5d shell.", "The remaining notes are on the crystal's structure and ground state.", "Without a U, r²SCAN+rVV10 can turn an insulating oxide or halide with moments into a metal.", "The magnetic orders were compared without spin–orbit coupling, which is strong on Re, and can change which is lowest.", "r²SCAN+rVV10 can give a metal moments that are too large, or that the real one lacks, and can choose the wrong order."], "caution": "The crystal's structure or ground state is in some doubt; see the notes after the results.", "structure": {"cell": {"a": 6.446, "c": 17.81}, "sites": [["Ag", "3a", 0, 0, 0], ["Re", "3b", 0, 0, 0.5], ["Br", "18f", 0.005, 0.3633, 0.0873]], "relaxed_in": "r²SCAN+rVV10", "starting_structure": "a calculated one from the Open Quantum Materials Database"}, "values": {"band_gap_eV": 0.0, "gap_of_one_spin_eV": 1.87}, "ground_state": {"method": "r²SCAN+rVV10", "program": "dft", "energy_above_hull_meV_per_atom": 8, "band_gap_eV": 0.0, "band_gap_with_spin_orbit_eV": 0.0, "magnetic_order": "ferromagnetic"}, "notes_on_the_results": {"notes": ["It is a half-metal in HSE06: the minority spin has a gap of 1.87 eV, with the Fermi level about 0.4 eV above the gap's lower edge.", "In r²SCAN+rVV10 it is a half-metal too.", "The remaining notes are on the crystal's structure and ground state.", "The Re ions lie on a symmetry axis and, by a rough count from the net moment, may have their d level partly filled. Uniform strains that split it led to no clearly lower state, but no run started from a Jahn–Teller distortion that alternates from ion to ion. So r²SCAN+rVV10 could have missed a gap that needs such a distortion, or an order of the orbitals or charges."]}, "run_times": {"this_property": ["HSE06 single point with band energies, 2 runs (8 atoms, 81 k-points, bands at 8 k-points, spin-polarised): 66 to 89 s each on 16 vCPUs (Intel Xeon).", "PBEsol+U single point, 6 runs (8 atoms, 16 k-points, spin-polarised): 6 to 11 s each on 4 vCPUs (Intel Xeon), summing to 55 s.", "PBEsol+U search for the lowest filling of the orbitals (8 atoms, 16 k-points, spin-polarised, light settings): 28 s on 4 vCPUs (Intel Xeon).", "Together these used 47 vCPU-minutes."]}}